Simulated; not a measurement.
{"material": "GaS on TiNBr", "family": "stacked monolayers of unlike semiconductors", "design": {"first": "TiNBr", "second": "GaS"}, "what": "The band offsets of one monolayer on another. The barrier for an electron is the second sheet's conduction edge less the first's, and for a hole the first's valence edge less the second's. Where a sheet's two faces are of different elements, the one named last faces the other sheet. A polar sheet's free structure may be given either way up. No sheet's stability was tested. Structures are Cartesian, in Å.", "method": "Each free sheet is relaxed in r²SCAN+rVV10 within its structure type, after a rough relaxation in PBEsol. Its band edges against the vacuum are HSE06's, with r²SCAN's shift by spin–orbit coupling. A slightly strained common cell, relaxed in r²SCAN+rVV10, adds the dipole that joining makes. It stands for a twisted or incommensurate stack, on which the spacing and binding depend. The sheets' mixing of states and screening of each other are left out, as are excitons, and an alloy is one ordered cell. All is in VASP, without spin polarisation.", "check_against_measurements": {"summary": "No barrier for electrons was scored against a measurement in this family. Five between dichalcogenides of Mo, W or Pt were missed by 0.07 eV on average (Baranowski 2017, Li 2021, Catanzaro 2023, Zhao 2024, Zhang 2025). The one that was found for another sheet, from MoS₂ into BN, is converted from two measurements for holes that disagree (Xing 2020, Huberich 2026), and the calculation is 1.3 eV under their mean. The barrier for holes failed its check, mostly through doubtful measurements that it missed by up to 2.8 eV, as from WSe₂ into SnS₂ (Zribi 2019). It was 0.4 to 0.5 eV too small into BN from three dichalcogenides (Ulstrup 2019, Sushko 2020, Magorrian 2022), and 0.4 too large from MoSe₂ into PbI₂ (Xiao 2020). From WS₂ into GaS it is 0.97 eV, against 0.58 for stoichiometric GaS and 0.92 for a sulphur-poor film (Lu 2021). The least change below is a guess from those misses. No binding energy was checked.", "properties": {"barrier for electrons": {"bar": "unchecked", "least_change_taken_as_resolved": "0.6 eV"}}, "failed": {"barrier for holes": "an error in a change of 1.12 eV, against a bar of 0.35 and 1.07 for predicting no change, mostly through three doubtful measurements among nine"}}, "caution": "Some of these results are doubtful; see the notes after them.", "first": {"name": "TiNBr", "formula": "TiNBr", "structure_type": "rectangular, like FeOCl", "edges_against_the_facing_vacuum_eV": {"r2SCAN": {"valence": -6.545, "conduction": -5.611}, "HSE06": {"valence": -6.939, "conduction": -5.342}, "HSE06_with_spin_orbit_shift": {"valence": -6.931, "conduction": -5.334}}, "edges_in_this_cell's_zone": ["Γ", "Γ"], "gap_eV": 1.597, "least_direct_gap_eV": 1.597, "vacuum_rise_from_far_to_facing_side_eV": -0.0, "before_relaxing": {"symbols": ["Ti", "Ti", "N", "Br", "N", "Br"], "cell": [[3.349, 0.0, 0.0], [0.0, 3.927, 0.0], [0.0, 0.0, 19.49912]], "positions": [[0.0, 0.0, 10.41612], [1.6745, 1.9635, 9.083], [0.0, 1.9635, 10.16616], [1.6745, 0.0, 12.49912], [1.6745, 0.0, 9.33296], [0.0, 1.9635, 7.0]]}, "relaxed": {"symbols": ["Ti", "Ti", "N", "Br", "N", "Br"], "cell": [[3.354744, 0.0, 0.0], [0.0, 3.920715, 0.0], [0.0, 0.0, 19.479949]], "positions": [[0.0, 0.0, 10.496397], [1.677372, 1.960358, 8.983553], [0.0, 1.960358, 10.085304], [1.677372, 0.0, 12.479949], [1.677372, 0.0, 9.394645], [0.0, 1.960358, 7.0]]}}, "second": {"name": "GaS", "formula": "GaS", "structure_type": "like GaSe, with pairs of bonded cations", "edges_against_the_facing_vacuum_eV": {"r2SCAN": {"valence": -6.477, "conduction": -3.628}, "HSE06": {"valence": -6.811, "conduction": -3.51}, "HSE06_with_spin_orbit_shift": {"valence": -6.807, "conduction": -3.509}}, "edges_in_this_cell's_zone": ["0.34 Å⁻¹ from Γ", "M"], "gap_eV": 3.297, "least_direct_gap_eV": 3.82, "vacuum_rise_from_far_to_facing_side_eV": 0.0, "before_relaxing": {"symbols": ["S", "Ga", "Ga", "S"], "cell": [[3.4958, 0.0, 0.0], [-1.7479, 3.027452, 0.0], [0.0, 0.0, 18.517846]], "positions": [[0.0, 2.018301, 7.0], [0.0, 0.0, 8.038923], [0.0, 0.0, 10.478923], [0.0, 2.018301, 11.517846]]}, "relaxed": {"symbols": ["S", "Ga", "Ga", "S"], "cell": [[3.574396, 0.0, 0.0], [-1.787198, 3.095518, 0.0], [0.0, 0.0, 18.595889]], "positions": [[-0.0, 2.063679, 7.0], [-0.0, 0.0, 8.078039], [-0.0, 0.0, 10.51785], [-0.0, 2.063679, 11.595889]]}}, "alignment": "type II, with electrons in TiNBr and holes in GaS, 1.46 eV apart", "barriers_from_first_into_second_eV": {"electron": 1.835, "hole": -0.135}, "stack": {"principal_strains": [[0.0237, -0.0177], [0.0187, -0.0221]], "spacing_A": 3.477, "rigid_binding_meV_per_A2": 11.51, "rise_of_second_sheet_by_the_dipole_eV": 0.011, "before_relaxing": {"symbols": ["Ti", "Ti", "N", "Br", "N", "Br", "Ti", "Ti", "N", "Br", "N", "Br", "Ti", "Ti", "N", "Br", "N", "Br", "Ti", "Ti", "N", "Br", "N", "Br", "Ti", "Ti", "N", "Br", "N", "Br", "Ti", "Ti", "N", "Br", "N", "Br", "Ti", "Ti", "N", "Br", "N", "Br", "Ti", "Ti", "N", "Br", "N", "Br", "Ti", "Ti", "N", "Br", "N", "Br", "Ti", "Ti", "N", "Br", "N", "Br", "S", "Ga", "Ga", "S", "S", "Ga", "Ga", "S", "S", "Ga", "Ga", "S", "S", "Ga", "Ga", "S", "S", "Ga", "Ga", "S", "S", "Ga", "Ga", "S", "S", "Ga", "Ga", "S", "S", "Ga", "Ga", "S", "S", "Ga", "Ga", "S", "S", "Ga", "Ga", "S", "S", "Ga", "Ga", "S", "S", "Ga", "Ga", "S"], "cell": [[10.523593, 0.0, 0.0], [-0.28687, 12.568371, 0.0], [0.0, 0.0, 27.450838]], "positions": [[8.361501, 2.513674, 10.496397], [5.730602, 2.513674, 8.983553], [6.811648, 1.256837, 10.085304], [7.280454, 3.770511, 12.479949], [7.280454, 3.770511, 9.394645], [6.811648, 1.256837, 7.0], [5.261797, 0.0, 10.496397], [2.630898, -0.0, 8.983553], [3.425074, 11.311533, 10.085304], [4.18075, 1.256837, 12.479949], [4.18075, 1.256837, 9.394645], [3.425074, 11.311533, 7.0], [9.299112, 7.541022, 10.496397], [6.668213, 7.541022, 8.983553], [7.749259, 6.284185, 10.085304], [8.218065, 8.79786, 12.479949], [8.218065, 8.79786, 9.394645], [7.749259, 6.284185, 7.0], [6.199408, 5.027348, 10.496397], [3.568509, 5.027348, 8.983553], [4.649556, 3.770511, 10.085304], [5.118362, 6.284185, 12.479949], [5.118362, 6.284185, 9.394645], [4.649556, 3.770511, 7.0], [3.099704, 2.513674, 10.496397], [0.468805, 2.513674, 8.983553], [1.549852, 1.256837, 10.085304], [2.018658, 3.770511, 12.479949], [2.018658, 3.770511, 9.394645], [1.549852, 1.256837, 7.0], [0.0, 0.0, 10.496397], [7.892695, -0.0, 8.983553], [8.686871, 11.311533, 10.085304], [9.442547, 1.256837, 12.479949], [9.442547, 1.256837, 9.394645], [8.686871, 11.311533, 7.0], [7.137019, 10.054697, 10.496397], [4.50612, 10.054696, 8.983553], [5.587167, 8.797859, 10.085304], [6.055973, 11.311534, 12.479949], [6.055973, 11.311534, 9.394645], [5.587167, 8.797859, 7.0], [4.037315, 7.541022, 10.496397], [1.406416, 7.541022, 8.983553], [2.487463, 6.284185, 10.085304], [2.956269, 8.79786, 12.479949], [2.956269, 8.79786, 9.394645], [2.487463, 6.284185, 7.0], [0.937611, 5.027348, 10.496397], [8.830306, 5.027348, 8.983553], [9.911352, 3.770511, 10.085304], [-0.143435, 6.284185, 12.479949], [-0.143435, 6.284185, 9.394645], [9.911352, 3.770511, 7.0], [1.875223, 10.054697, 10.496397], [9.767917, 10.054696, 8.983553], [0.32537, 8.797859, 10.085304], [0.794176, 11.311534, 12.479949], [0.794176, 11.311534, 9.394645], [0.32537, 8.797859, 7.0], [7.277917, 2.264728, 20.450838], [9.007943, 3.312093, 19.372799], [9.007943, 3.312093, 16.932988], [7.277917, 2.264728, 15.854949], [5.308832, 11.691006, 20.450838], [7.325729, 0.17, 19.372799], [7.325729, 0.17, 16.932988], [5.308832, 11.691006, 15.854949], [7.134482, 8.548914, 20.450838], [8.864508, 9.596278, 19.372799], [8.864508, 9.596278, 16.932988], [7.134482, 8.548914, 15.854949], [5.452267, 5.406821, 20.450838], [7.182294, 6.454185, 19.372799], [7.182294, 6.454185, 16.932988], [5.452267, 5.406821, 15.854949], [3.770052, 2.264728, 20.450838], [5.500079, 3.312093, 19.372799], [5.500079, 3.312093, 16.932988], [3.770052, 2.264728, 15.854949], [1.800968, 11.691006, 20.450838], [3.817864, 0.17, 19.372799], [3.817864, 0.17, 16.932988], [1.800968, 11.691006, 15.854949], [3.626617, 8.548914, 20.450838], [5.356644, 9.596278, 19.372799], [5.356644, 9.596278, 16.932988], [3.626617, 8.548914, 15.854949], [1.944403, 5.406821, 20.450838], [3.674429, 6.454185, 19.372799], [3.674429, 6.454185, 16.932988], [1.944403, 5.406821, 15.854949], [0.262188, 2.264728, 20.450838], [1.992215, 3.312093, 19.372799], [1.992215, 3.312093, 16.932988], [0.262188, 2.264728, 15.854949], [8.816696, 11.691006, 20.450838], [0.31, 0.17, 19.372799], [0.31, 0.17, 16.932988], [8.816696, 11.691006, 15.854949], [0.118753, 8.548914, 20.450838], [1.84878, 9.596278, 19.372799], [1.84878, 9.596278, 16.932988], [0.118753, 8.548914, 15.854949], [8.960132, 5.406821, 20.450838], [0.166565, 6.454185, 19.372799], [0.166565, 6.454185, 16.932988], [8.960132, 5.406821, 15.854949]]}, "relaxed": {"symbols": ["Ti", "Ti", "N", "Br", "N", "Br", "Ti", "Ti", "N", "Br", "N", "Br", "Ti", "Ti", "N", "Br", "N", "Br", "Ti", "Ti", "N", "Br", "N", "Br", "Ti", "Ti", "N", "Br", "N", "Br", "Ti", "Ti", "N", "Br", "N", "Br", "Ti", "Ti", "N", "Br", "N", "Br", "Ti", "Ti", "N", "Br", "N", "Br", "Ti", "Ti", "N", "Br", "N", "Br", "Ti", "Ti", "N", "Br", "N", "Br", "S", "Ga", "Ga", "S", "S", "Ga", "Ga", "S", "S", "Ga", "Ga", "S", "S", "Ga", "Ga", "S", "S", "Ga", "Ga", "S", "S", "Ga", "Ga", "S", "S", "Ga", "Ga", "S", "S", "Ga", "Ga", "S", "S", "Ga", "Ga", "S", "S", "Ga", "Ga", "S", "S", "Ga", "Ga", "S", "S", "Ga", "Ga", "S"], "cell": [[10.523593, 0.0, 0.0], [-0.28687, 12.568371, 0.0], [0.0, 0.0, 27.554892]], "positions": [[8.362995, 2.511734, 10.488274], [5.731367, 2.512657, 8.993087], [6.812198, 1.255881, 10.104542], [7.278639, 3.774476, 12.483838], [7.281086, 3.769402, 9.377875], [6.81195, 1.255546, 7.000735], [5.261258, -0.000722, 10.48583], [2.630592, -0.001098, 8.99343], [3.424544, 11.310512, 10.10409], [4.184738, 1.249255, 12.479851], [4.181739, 1.255884, 9.376345], [3.424633, 11.310649, 7.000732], [9.300286, 7.541137, 10.487482], [6.669981, 7.539684, 8.99282], [7.749282, 6.283159, 10.103724], [8.225097, 8.797323, 12.477956], [8.217917, 8.796002, 9.376204], [7.74938, 6.283151, 7.000042], [6.19885, 5.02584, 10.487293], [3.56706, 5.026537, 8.993034], [4.650141, 3.769657, 10.104594], [5.115127, 6.290454, 12.477646], [5.118332, 6.282941, 9.376307], [4.649426, 3.769633, 7.001011], [3.100137, 2.512937, 10.487529], [0.469385, 2.512684, 8.99328], [1.550434, 1.255753, 10.104563], [2.019674, 3.765318, 12.484741], [2.019549, 3.769151, 9.378182], [1.550106, 1.255571, 7.00077], [0.00022, -0.002192, 10.487437], [7.892833, -0.001154, 8.993345], [8.686261, 11.31055, 10.10378], [9.439864, 1.256144, 12.483794], [9.442919, 1.256494, 9.377355], [8.686454, 11.310615, 7.00073], [7.135714, 10.05434, 10.485132], [4.505412, 10.053517, 8.992459], [5.5866, 8.796672, 10.103729], [6.061833, 11.305822, 12.475735], [6.055435, 11.310267, 9.375089], [5.58744, 8.796666, 7.00084], [4.039136, 7.53964, 10.485088], [1.407674, 7.539591, 8.992698], [2.487444, 6.282896, 10.103661], [2.949885, 8.799956, 12.473808], [2.954982, 8.797272, 9.375005], [2.487535, 6.283114, 7.0], [0.935999, 5.026873, 10.488888], [8.829181, 5.026613, 8.993268], [9.91199, 3.769679, 10.10443], [10.383471, 6.283617, 12.483492], [10.380774, 6.282293, 9.378021], [9.911215, 3.769646, 7.001062], [1.874409, 10.052649, 10.484724], [9.767214, 10.053452, 8.992443], [0.324764, 8.7965, 10.103332], [0.787093, 11.308665, 12.477387], [0.792349, 11.311599, 9.375692], [0.325604, 8.796635, 7.000835], [7.270554, 2.254632, 20.554892], [9.013536, 3.32444, 19.473587], [9.011112, 3.323102, 17.034111], [7.269099, 2.251048, 15.953961], [5.300578, 11.681593, 20.554361], [7.335071, 0.18124, 19.473991], [7.337757, 0.182068, 17.03556], [5.296041, 11.684066, 15.966827], [7.126999, 8.539116, 20.554722], [8.870346, 9.608745, 19.473439], [8.86855, 9.608052, 17.033309], [7.121621, 8.538598, 15.959309], [5.444154, 5.396794, 20.553976], [7.191497, 6.465726, 19.474266], [7.193311, 6.465658, 17.037396], [5.444931, 5.393714, 15.964743], [3.763476, 2.254813, 20.554299], [5.507408, 3.324634, 19.472868], [5.509572, 3.324634, 17.036991], [3.76253, 2.2582, 15.96068], [1.792317, 11.68079, 20.553355], [3.823673, 0.183607, 19.474603], [3.820769, 0.183876, 17.040348], [1.798451, 11.68231, 15.959601], [3.620149, 8.538362, 20.55347], [5.363894, 9.610015, 19.473349], [5.365695, 9.610737, 17.039411], [3.625188, 8.536795, 15.965693], [1.935489, 5.396985, 20.553968], [3.680107, 6.466297, 19.474326], [3.677274, 6.46424, 17.038427], [1.936303, 5.399326, 15.951954], [0.254883, 2.254818, 20.552478], [2.00143, 3.324108, 19.47354], [2.001704, 3.32602, 17.035876], [0.256565, 2.257539, 15.953239], [8.81121, 11.680224, 20.554468], [0.316608, 0.18288, 19.472001], [0.317387, 0.184527, 17.032025], [8.809928, 11.679075, 15.948367], [0.11127, 8.539171, 20.552886], [1.857743, 9.607442, 19.473631], [1.85792, 9.607906, 17.035316], [0.111401, 8.541677, 15.947821], [8.954776, 5.396198, 20.554217], [0.173449, 6.467422, 19.47162], [0.174639, 6.469362, 17.031584], [8.95196, 5.396399, 15.953305]]}}, "notes_on_the_results": {"warnings": ["One barrier is too near zero for this method to settle the type of alignment."]}, "run_times": ["r²SCAN+rVV10 relaxation of a free sheet in VASP, on 10×8 k-points (6 atoms): 735 s on 16 vCPUs (AMD EPYC).", "r²SCAN and HSE06 bands of a free sheet in VASP, on 14×12 k-points (6 atoms): 1,091 s on 16 vCPUs (Intel Xeon).", "r²SCAN bands of a free sheet with spin–orbit coupling in VASP, on 28×24 k-points (6 atoms): 1,035 s on 16 vCPUs (AMD EPYC).", "r²SCAN+rVV10 relaxation of a free sheet in VASP, on 9×9 k-points (4 atoms): 364 s on 16 vCPUs (AMD EPYC).", "r²SCAN and HSE06 bands of a free sheet in VASP, on 18×18 k-points (4 atoms): 616 s on 16 vCPUs (AMD EPYC).", "r²SCAN bands of a free sheet with spin–orbit coupling in VASP, on 36×36 k-points (4 atoms): 1,015 s on 16 vCPUs (AMD EPYC).", "r²SCAN+rVV10 search for the stack's spacing in VASP, on 2×2 k-points (108 atoms): 4,051 s on 60 vCPUs (Intel Xeon).", "r²SCAN+rVV10 relaxation of the stack in VASP, on 2×2 k-points (108 atoms): 2,836 s on 60 vCPUs (Intel Xeon).", "r²SCAN+rVV10 energy and dipole of the stack in VASP, on 2×2 k-points (108 atoms): 1,548 s on 60 vCPUs (Intel Xeon).", "r²SCAN+rVV10 energy and dipole of the stack's lower sheet in VASP, on 2×2 k-points (60 atoms): 1,280 s on 60 vCPUs (AMD EPYC).", "r²SCAN+rVV10 energy and dipole of the stack's upper sheet in VASP, on 2×2 k-points (48 atoms): 691 s on 60 vCPUs (Intel Xeon)."]}